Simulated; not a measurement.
{"material": "amorphous Si₄₅B₃₂Al₂₃ oxide", "nominal_atomic_percent": {"Al": 8.44, "B": 11.74, "O": 63.3, "Si": 16.51}, "how_its_cells_were_made": "The learned potential PET-MAD-S 1.6 cooled 6 melts of about 99 atoms (starting temperature 3900 to 4500 K) at 110 to 120 K/ps, with its pressure corrected to DFT's, to 45% of their starting temperature, and then to 300 K in a few ps. VASP, in r²SCAN+rVV10 without spin, then relaxed each glass's atoms and volume at 0 K. Springs kept the hot anions from pairing. So fast a quench leaves more disorder than a real glass has, and the composition may really crystallise or unmix.", "cell": "Number 1 of 6. One cell's values scatter about the glass's.", "atoms_in_the_cell": {"Al": 8, "B": 12, "O": 64, "Si": 17}, "structure": {"method": "A learned potential's quench, last relaxed in r²SCAN+rVV10 by our DFT code.", "cubic_cell_side_angstrom": 11.328, "positions_angstrom": {"Al": [[0.23, 8.11, 2.04], [10.02, 2.81, 7.52], [7.02, 3.26, 9.16], [2.18, 3.58, 0.06], [8.15, 2.13, 0.73], [8.0, 7.96, 7.0], [9.49, 4.19, 9.76], [0.68, 3.68, 2.35]], "B": [[4.97, 10.51, 5.22], [5.41, 10.92, 9.45], [1.24, 9.69, 8.91], [9.9, 6.31, 6.03], [4.58, 3.29, 7.57], [2.87, 9.35, 4.76], [0.65, 8.53, 4.83], [10.06, 4.99, 3.95], [7.13, 0.75, 10.62], [10.57, 1.53, 2.97], [11.32, 5.44, 7.74], [6.57, 0.83, 4.63]], "O": [[4.28, 11.31, 6.09], [10.18, 5.34, 10.85], [0.62, 2.9, 0.67], [4.99, 10.0, 8.53], [2.17, 0.76, 9.19], [9.81, 2.5, 5.86], [0.46, 9.76, 1.48], [0.38, 2.2, 3.21], [2.08, 8.3, 4.85], [3.22, 3.56, 7.64], [8.59, 2.9, 8.47], [8.34, 5.69, 1.41], [4.33, 9.2, 4.98], [1.75, 0.8, 6.59], [5.07, 6.57, 5.06], [7.8, 0.43, 0.4], [11.25, 0.45, 11.05], [6.02, 10.87, 4.51], [1.77, 4.2, 9.87], [10.58, 4.37, 8.27], [5.84, 1.88, 4.15], [11.27, 8.24, 3.77], [1.67, 7.17, 1.74], [2.45, 10.62, 4.52], [4.53, 0.24, 10.26], [6.95, 2.16, 10.54], [8.34, 7.2, 10.67], [0.16, 9.07, 5.99], [7.56, 3.24, 1.89], [6.56, 8.58, 6.16], [6.37, 5.34, 3.06], [4.21, 7.89, 7.22], [2.36, 11.15, 0.29], [5.81, 6.36, 10.4], [10.6, 6.48, 7.24], [3.22, 1.89, 4.67], [3.49, 5.96, 0.19], [7.27, 7.01, 8.27], [9.99, 11.28, 6.3], [5.43, 3.45, 8.59], [7.76, 0.94, 5.23], [8.75, 4.65, 3.81], [8.77, 6.96, 5.8], [9.57, 2.67, 10.88], [3.25, 2.28, 11.2], [10.25, 7.48, 1.15], [10.53, 5.44, 5.16], [0.94, 9.49, 10.19], [3.67, 5.74, 8.92], [9.24, 9.1, 7.53], [9.91, 0.75, 3.83], [9.93, 1.64, 1.7], [7.74, 4.81, 9.74], [6.72, 11.23, 9.6], [0.31, 10.5, 8.12], [4.37, 4.15, 4.22], [11.23, 1.81, 8.25], [2.35, 9.35, 8.23], [5.07, 2.8, 6.39], [2.17, 4.48, 1.67], [3.9, 8.08, 9.92], [1.34, 5.43, 7.66], [3.9, 6.24, 2.77], [10.95, 4.86, 2.92]], "Si": [[4.63, 2.71, 4.85], [2.77, 6.07, 1.64], [9.36, 6.44, 0.39], [10.45, 9.88, 6.91], [1.05, 0.77, 8.04], [9.37, 1.07, 5.31], [4.97, 5.58, 3.77], [5.16, 7.91, 5.92], [2.86, 0.55, 5.48], [7.29, 6.42, 9.74], [4.24, 6.52, 10.21], [3.08, 0.82, 10.58], [3.88, 8.83, 8.5], [0.88, 10.5, 0.17], [10.77, 1.86, 0.29], [7.77, 4.7, 2.52], [2.49, 4.7, 8.55]]}}, "density": {"method": "The volume that VASP's r²SCAN+rVV10 gave after the learned potential's quench.", "known_error": "It was 4% from the measured density (root mean square) in 45 oxide glasses and dense films.", "g_per_cm3": 2.11}, "thermal_conductivity": {"method": "Calculated by the harmonic theory of Allen and Feldman, in r²SCAN+rVV10 without spin, by our plane-wave PAW DFT code. That relaxed the cell's atoms again at its volume, to 0.003 eV/Å, and found its force constants by perturbation theory, at 500 eV and Γ. They were interpolated to 4×4×4 wavevectors, with the long-ranged forces of the Born charges. A mode's diffusivity sums its couplings to the others by the heat flux, and we gave that sum's delta function a Gaussian's standard deviation of 1.6 meV, which is four spacings of the lower half of the modes. The modes have Bose–Einstein statistics, and the structure is frozen at every temperature. Anharmonicity, the long free paths of sound waves, any electrons' heat and a film's interfaces are left out.", "known_error": "It usually reads low, and it failed its check on films. For about 55 bulk oxide glasses at room temperature, it gave a median 0.8 of the measured value, and 0.65 to 1.1 for eight in ten. About a quarter of those were measured as diffusivities, which we multiplied by our own heat capacities. For 19 oxide and nitride films the median was 0.8 too, but that range was 0.5 to 1.6, and it predicted the changes between one laboratory's films no better than assuming none. In–Zn and In–Ga–Zn oxides read 0.45 to 0.75, and no oxide of Hf or Zr could be checked. Other temperatures are nearly unchecked, and the cold values can be much lower still, as Si₃N₄'s was at 100 K.", "at_300_k_w_per_m_k": 0.783, "along_x_y_and_z_at_300_k_w_per_m_k": [0.906, 0.716, 0.728], "by_temperature_w_per_m_k": {"100 K": 0.389, "150 K": 0.537, "200 K": 0.645, "250 K": 0.724, "300 K": 0.783, "400 K": 0.865, "500 K": 0.917, "600 K": 0.951}}, "dielectric_response": {"method": "Perturbation theory in r²SCAN+rVV10 by our DFT code, on a shifted 2×2×2 mesh, with the ions' part from the harmonic modes at Γ. One soft mode can dominate that part in a cell.", "known_error": "These weren't themselves checked against measurements. In 356 oxide cells both constants were a median 2% above those of a method in VASP, whose static constant erred by about 25% against measured oxides. That one was 1.6 to 1.8 times too high for five of nine films with much La or Zr, and only 0.4 to 0.6 of the four highest measured constants, those of Nb₂O₅, SrTa₂O₆, LaLuO₃ and a bismuth borate.", "electronic_dielectric_constant": 2.15, "static_dielectric_constant": 4.07, "mean_born_charges_e": {"Al": 2.65, "B": 2.14, "O": -1.58, "Si": 3.2}}, "run_times": ["r²SCAN+rVV10 relaxation, perturbation theory with a field and Allen–Feldman sums in our DFT code (101 atoms): 434 s on 16 vCPUs (AMD EPYC)."]}